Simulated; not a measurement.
{"formula": "Ba4Cr2WMoO12", "space_group": "R-3m", "property": "refractive index and optical absorption", "method": {"name": "r²SCAN+U by independent particles, moved to HSE06's gap, without excitons, local fields, phonons or spin–orbit coupling", "program": "dft", "known_error": "We have no test on magnets, and in our tests on 54 other crystals with direct gaps over 1.2 eV, it missed the refractive index measured below the gap by 3% on average."}, "notes": ["Those differ slightly, which adds to the error of any difference between the runs, and can by itself fail a check.", "In a magnet one shift for all transitions is crude, and those within an ion's own shell, which colour many such crystals, are missing. If p, d or f levels of W form a band edge, spin–orbit coupling mixes them, which can brighten a weak or forbidden transition, though not one that parity forbids, and can shrink the spread between polarisations.", "Spin–orbit coupling, which is left out, may change the gap and this spectrum.", "The onsets share the error of HSE06's gap. In our tests on 44 magnetic insulators of 3d metals, HSE06 missed the measured gap, mostly an edge of absorption, by 0.7 eV on average, and was usually too wide.", "The remaining notes are on the crystal's structure and ground state.", "The gap in r²SCAN+U may be too narrow, but a U on Mo or W can also open a gap in a crystal that is really a metal.", "r²SCAN+U can choose the wrong magnetic order, or give one to a crystal that really has none."], "caution": "Some of these results are doubtful; see the notes after them.", "structure": {"cell": {"a": 5.67, "c": 28.014}, "sites": [["Ba", "6c", 0, 0, 0.1271], ["Ba", "6c", 0, 0, 0.3769], ["Cr", "6c", 0, 0, 0.249], ["W", "3a", 0, 0, 0], ["Mo", "3b", 0, 0, 0.5], ["O", "18h", 0.1612, 0.8388, 0.9604], ["O", "18h", 0.1658, 0.8342, 0.2103]], "relaxed_in": "r²SCAN+U (U = 1 eV on Cr, 3 eV on W and 2.7 eV on Mo)", "starting_structure": "a calculated one from the Materials Project"}, "values": {"refractive_index_at_long_wavelengths": 2.41, "electronic_permittivity": 5.81, "refractive_index_at_589_nm": 2.69, "refractive_index_at_589_nm_by_polarisation": {"across c": 2.55, "along c": 2.95}, "birefringence_at_long_wavelengths": 0.003, "birefringence_at_589_nm": 0.405, "abbe_number": null, "onset_of_direct_absorption_at_1_per_μm_eV": 1.39, "onset_above_band_gap_eV": 0.57, "onset_of_direct_absorption_at_10_per_μm_eV": 2.27, "direct_absorption_at_589_nm_per_μm": 3.0, "efficiency_of_an_ideal_solar_cell_0.5_μm_thick_by_direct_absorption_percent": 13.8}, "ground_state": {"method": "r²SCAN+U", "program": "dft", "energy_above_hull_meV_per_atom": 23, "magnetic_order": "antiferromagnetic"}, "notes_on_the_results": {"notes": ["Every transition is moved up by 0.23 eV, which makes the least direct gap 1.39 eV, as in HSE06. The band gap in HSE06 is 0.82 eV, and without phonons nothing is absorbed between the two.", "The transition across r²SCAN+U's least direct gap is forbidden or nearly so: its Kane energy 2|p|²/m is under 0.01 eV. No transition at that point up to 3.0 eV higher has a mean Kane energy of 1 eV.", "Some polarisation reaches 1 per μm at 1.39 eV, and at 1.95 eV all of them do, a spread of 0.56 eV. By axis, it is first reached at 1.39 eV across c and 1.95 eV along c. In between, the strongest absorption falls back to 1.6 per μm, at 1.67 eV.", "Up to 8 eV, the mean ε₂, smoothed, has 5 peaks, of which the lowest in energy and the most prominent are 0.93 at 1.8 eV, 2.2 at 2.3 eV, 3.1 at 3.5 eV and 6.2 at 4.9 eV.", "Light of 589 nm lies above the direct gap, so the index there is the real part of a complex one, which we haven't tested and which can change fast with the wavelength. The mean index doesn't rise from 656 nm to 486, where it is 2.41 and 2.28, so it has no Abbe number.", "Sunlight (AM1.5G) offers 53.2 mA/cm² above the band gap of 0.82 eV, of which a film 500 nm thick on a mirror, with no reflection at its front, absorbs 28.8 by direct transitions. With only the radiative loss of a perfect absorber with that gap, a film's efficiency would be 13.8%.", "HSE06 can hold up moments and open a false gap in a compound of a 4d or 5d metal that is really a metal, as many ruthenates and molybdates are."]}, "run_times": {"this_property": ["HSE06 single point with band energies (40 atoms, 16 k-points, bands at 2 k-points, spin-polarised): 73 s on 32 vCPUs (AMD EPYC).", "PBEsol+U single point, 2 runs (40 atoms, 16 k-points, spin-polarised): 24 to 26 s each on 4 vCPUs (AMD EPYC).", "PBEsol+U search for the lowest filling of the orbitals (40 atoms, 16 k-points, spin-polarised, light settings): 84 s on 16 vCPUs (AMD EPYC).", "HSE06 single point with band energies (40 atoms, 16 k-points, bands at 2 k-points, spin-polarised): 3.6 min on 32 vCPUs (AMD EPYC).", "r²SCAN+U single point with independent-particle optics, 2 runs (40 atoms, 98 k-points, spin-polarised): 1.8 min (1 k-point for the optics, 131 empty bands) and 50 min (194 empty bands) on 16 vCPUs (AMD EPYC).", "Together these used 17 vCPU-hours."]}}